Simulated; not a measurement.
{"formula": "ZnBeTe2", "space_group": "Pmc2_1", "property": "relaxed structure and formation energy", "method": {"name": "r²SCAN+rVV10", "program": "dft", "known_error": "On compounds with a large volume per atom in our tests, it missed measured formation enthalpies by 0.06 eV per atom and volumes by 1.7% on average. Its competing phases and elements may have used any of our builds. Put on one zero, their energies agreed within 0.13 meV per atom in nine of ten, but about one magnetic run in fifty ended in another state."}, "notes": ["A learned potential took the relaxation's first steps, and DFT finished it. No distortion of lower symmetry was looked for, except any that an order of spins or orbitals brings, so the crystal may be unstable against one.", "The values with spin–orbit coupling rest on a further run, with no atom moved. All the others leave it out.", "The hull is built from a list of measured and predicted phases of these elements, in the same method. Most of those were relaxed by a learned potential and then loosely by DFT, which in a few left the potential's cell as it was.", "A label such as Te1 counts that element's sites, in the structure's order.", "The formation energy is relative to hcp Zn, hcp Be and trigonal Te.", "Our list of phases has no other structure of this formula, so none was compared.", "The gap in r²SCAN+rVV10 is typically 20 to 30% too narrow, by our tests.", "With spin–orbit coupling a gap in r²SCAN+rVV10 is usually too narrow, so it needn't be nearer the real one than the gap without."], "structure": {"cell": {"a": 4.118, "b": 7.172, "c": 6.815}, "sites": [["Zn", "2a", 0, 0.1702, 0], ["Be", "2b", 0.5, 0.3381, 0.4963], ["Te", "2a", 0, 0.1796, 0.385], ["Te", "2b", 0.5, 0.3486, 0.8568]], "relaxed_in": "r²SCAN+rVV10", "before_relaxation": {"source": "a calculated one from the Alexandria database", "space_group": "Pmc2_1", "cell": {"a": 4.159, "b": 7.253, "c": 6.882}, "sites": [["Zn", "2a", 0, 0.17, 0], ["Be", "2b", 0.5, 0.3392, 0.4966], ["Te", "2a", 0, 0.1819, 0.387], ["Te", "2b", 0.5, 0.3502, 0.8558]]}}, "values": {"formation_energy_eV_per_atom": -0.48, "energy_above_hull_meV_per_atom": 18, "cohesive_energy_eV_per_atom": 3.12, "band_gap_eV": 1.97, "gap_is_direct": false, "least_direct_gap_eV": 2.31, "density_g_per_cm3": 5.44, "volume_Å3_per_atom": 25.16, "magnetic_order": "none", "formation_energy_with_spin_orbit_eV_per_atom": -0.47, "band_gap_with_spin_orbit_eV": 1.73, "least_direct_gap_with_spin_orbit_eV": 2.05, "dimensions_of_bonding": 3, "is_polar": true, "nearest_neighbours_Å": {"Be–Te": 2.44, "Zn–Te": 2.61}, "neighbours": {"Zn": "4 Te (2 at 2.61, 1 at 2.62 and 1 at 2.63 Å) [ZnTe₄ tetrahedron, angles 104 to 111°]", "Be": "4 Te (1 at 2.44, 1 at 2.46 and 2 at 2.47 Å) [BeTe₄ tetrahedron]", "Te1": "2 Be at 2.47 Å and 2 Zn at 2.62 and 2.63 Å", "Te2": "2 Be at 2.44 and 2.46 Å and 2 Zn at 2.61 Å"}, "lowest_mixture_of_other_formulas": [{"formula": "BeTe", "space_group": "F-43m", "share_of_atoms": 0.5, "formation_energy_eV_per_atom": -0.461, "structure_is_from": "the Materials Project"}, {"formula": "ZnTe", "space_group": "F-43m", "share_of_atoms": 0.5, "formation_energy_eV_per_atom": -0.534, "structure_is_from": "the Materials Project"}], "energy_above_that_mixture_meV_per_atom": 18}, "notes_on_the_results": {"notes": ["Through its 4 Te, Zn shares corners with 4 Zn (Zn–Te–Zn 104 to 106°) and 8 Be. Through its 4 Te, Be shares corners with 8 Zn and 4 Be (Be–Te–Be 113 to 115°).", "No moments survive from a start with parallel spins.", "The band gap is indirect, from Γ to the zone-boundary point k = (0.5, 0.5, 0). The least direct gap lies at Γ. Here k is in the reciprocal axes of the conventional cell."]}, "run_times": {"relaxation_and_ground_state": ["The learned potential PET-MAD, first guess at the structure, which DFT may not use (8 atoms): 15 s on 4 vCPUs (Intel Xeon).", "r²SCAN+rVV10 single point, 3 runs (8 atoms): from 7 s (45 k-points) to 17 s (180 k-points) on 4 vCPUs (AMD EPYC), summing to 41 s.", "r²SCAN+rVV10 relaxation (8 atoms, 54 k-points, 5 steps): 13 s on 4 vCPUs (AMD EPYC).", "r²SCAN+rVV10 single point with band energies, 2 runs (8 atoms, 54 k-points): 9 s (bands at 8 k-points) and 20 s (bands at 78 k-points) on 4 vCPUs (AMD EPYC).", "r²SCAN+rVV10+SOC single point with band energies, 2 runs (8 atoms, 45 k-points): 10 s (bands at 12 k-points) and 12 s (with a search for the band edges over many further k-points) on 16 vCPUs (AMD EPYC).", "Together these used 12 vCPU-minutes."]}}